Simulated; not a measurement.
{"formula": "K2BaBr6", "space_group": "P-1", "property": "refractive index and optical absorption", "method": {"name": "r²SCAN+rVV10 by independent particles, moved to HSE06's gap, without excitons, local fields, phonons or spin–orbit coupling", "program": "dft", "known_error": "In our tests on 54 crystals with direct gaps over 1.2 eV, it missed the refractive index measured below the gap by 3% on average, while Abbe numbers were about a quarter too high, and absorption near the edge was often only half the measured."}, "notes": ["Local fields, which are strong in a molecule or a molecular ion, would lower the index most along its bonds, and can halve the birefringence.", "The onsets share the error of HSE06's gap. In our tests on 150 semiconductors to which it gave 1 to 4 eV, HSE06 missed the measured gap by 0.3 eV on average, and was up to about 1 eV too narrow in ionic ones.", "Coordinates of k are in the reciprocal axes of the conventional cell.", "The remaining notes are on the crystal's structure and ground state.", "The gap of a halide in r²SCAN+rVV10 is typically 25 to 35% too narrow, by our tests."], "structure": {"cell": {"a": 4.681, "b": 7.977, "c": 8.991, "alpha": 69, "beta": 82.82, "gamma": 76.11}, "sites": [["K", "2i", 0.23, 0.6152, 0.7102], ["Ba", "1a", 0, 0, 0], ["Br", "2i", 0.1631, 0.6634, 0.3223], ["Br", "2i", 0.3036, 0.1009, 0.5511], ["Br", "2i", 0.3601, 0.2557, 0.0701]], "relaxed_in": "r²SCAN+rVV10", "starting_structure": "a calculated one from the Alexandria database"}, "values": {"refractive_index_at_long_wavelengths": 1.98, "electronic_permittivity": 4.06, "refractive_index_at_589_nm": 2.15, "refractive_index_at_589_nm_by_polarisation": {"at 34° from a": 1.74, "at 53° from c": 1.75, "at 53° from b": 2.94}, "birefringence_at_long_wavelengths": 0.798, "birefringence_at_589_nm": 1.205, "abbe_number": 5.9, "onset_of_direct_absorption_at_1_per_μm_eV": 3.07, "onset_above_band_gap_eV": 0.0, "onset_of_direct_absorption_at_10_per_μm_eV": 3.08, "direct_absorption_at_589_nm_per_μm": 0, "efficiency_of_an_ideal_solar_cell_0.5_μm_thick_by_direct_absorption_percent": 3.8}, "ground_state": {"method": "r²SCAN+rVV10", "program": "dft", "energy_above_hull_meV_per_atom": 41, "magnetic_order": "none"}, "notes_on_the_results": {"notes": ["Every transition is moved up by 0.64 eV, which makes the least direct gap 3.07 eV, as in HSE06. That is also its band gap.", "The transition across r²SCAN+rVV10's least direct gap, at a point near k = (−0.03, 0.37, 0.21), is allowed: its Kane energy 2|p|²/m is 2.03 eV, as a mean over polarisations.", "Some polarisation reaches 1 per μm at 3.07 eV, and each has done so by 3.84 eV. But they don't all reach it at once until 5.91 eV.", "Up to 10 eV, the mean ε₂, smoothed by 0.1 eV, has peaks of 13 at 3.4 eV and 4.2 at 8.9 eV.", "The mean indices, the absorption, its onsets and the efficiency are from n and k averaged over the three principal polarisations, whose permittivities are the eigenvalues of the complex tensor. The electronic permittivity is the mean of those eigenvalues in the static limit, and so needn't be the mean index squared.", "Sunlight (AM1.5G) offers 1.5 mA/cm² above the band gap of 3.07 eV, of which a film 500 nm thick on a mirror, with no reflection at its front, absorbs 1.5. With only the radiative loss of a perfect absorber with that gap, a film's efficiency would be 3.8%."]}, "run_times": {"this_property": ["HSE06 single point with band energies (9 atoms, 40 k-points, bands at 10 k-points): 21 s on 16 vCPUs (AMD EPYC).", "r²SCAN+rVV10 single point with independent-particle optics (9 atoms, 72 k-points, 36-point k-mesh for the optics, 93 bands, k·p interpolation between the k-points): 72 s on 4 vCPUs (Intel Xeon).", "r²SCAN+rVV10 single point with independent-particle optics (9 atoms, 72 k-points, 1 k-point for the optics, 24 empty bands): 49 s on 4 vCPUs (Intel Xeon).", "Together these used 14 vCPU-minutes."]}}